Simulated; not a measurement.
{"formula": "NiCrO4·H2O", "space_group": "C2/c", "property": "phonon spectrum", "method": {"name": "harmonic phonons by finite displacements in r²SCAN+U", "program": "The DFT code for the forces and phonopy 4.13 for the dynamical matrices, with our own scripts for the force constants, their interpolation and the sums", "known_error": "In our tests of r²SCAN on magnetic insulators, mostly with a U, the highest optical frequency at Γ, without any longitudinal shift, was typically 1% from the measured one and at worst 35% (17 crystals), and the entropy, which lacks the spins' part, up to 22% too low (4). Those tests had phonopy's usual interpolation, and not this one, which hasn't been tested against measurement. It's least sure for the softest sound waves, which it can make too stiff or too soft, and so for the displacements, above all in layers, chains or molecules."}, "notes": ["The force constants are from frozen waves at 6 distinct wavevectors, on a superlattice that is at least 10 Å across. One further wave was calculated apart, and the interpolation doesn't use it.", "The LO–TO splitting is from Born charges and ε∞ found by perturbation theory with PBEsol+U, on the crystal as relaxed in PBEsol+U, with a U of 2.8 eV on Cr and 6.2 eV on Ni, so the longitudinal modes and the highest frequency are less sure than the rest.", "The optical frequencies at Γ are without the shift of the longitudinal modes.", "The sums over the modes are given whether or not the crystal survives to each temperature, and leave out anharmonicity, thermal expansion and the spins' part.", "An instability between the calculated wavevectors could be missed, as could a weak one to a uniform strain.", "The Debye temperature is that of a Debye spectrum with the same mean frequency, and can lie far from the usual one, which rests on the sound waves.", "Wavevectors q are in the reciprocal axes of the conventional cell. After ≡ comes the shortest equivalent one.", "The remaining notes are on the crystal's structure and ground state.", "In our tests on oxides of divalent Mn or Ni, the gap in r²SCAN with a U was mostly too narrow, by up to 1.8 eV.", "r²SCAN+U can choose the wrong magnetic order, or give one to a crystal that really has none."], "caution": "Some of these results are doubtful; see the notes after them.", "structure": {"cell": {"a": 6.882, "b": 8.118, "c": 7.603, "beta": 116.98}, "sites": [["Ni", "4a", 0, 0, 0], ["Cr", "4e", 0, 0.3297, 0.25], ["O", "4e", 0, 0.8765, 0.25], ["O", "8f", 0.1154, 0.2132, 0.1453], ["O", "8f", 0.1898, 0.4435, 0.4163], ["H", "8f", 0.1292, 0.1966, 0.8007]], "relaxed_in": "r²SCAN+U (U = 2.4 eV on Ni and 1 eV on Cr)", "starting_structure": "a calculated one from the Open Quantum Materials Database"}, "values": {"has_imaginary_modes": false, "highest_frequency_cm-1": 3338, "optical_frequencies_at_gamma_cm-1": [52, 106, 108, 115, 127, 171, 176, 184, 190, 218, 229, 236, 251, 258, 264, 269, 275, 304, 322, 327, 328, 352, 362, 400, 400, 409, 415, 418, 442, 443, 444, 667, 672, 844, 880, 888, 889, 915, 923, 938, 939, 940, 949, 968, 1002, 1616, 1627, 3260, 3263, 3266, 3266], "highest_longitudinal_frequency_at_gamma_cm-1": 3338, "frequencies_at_zone_boundary_cm-1": {"q = (0, 0, 1/2)": [54, 54, 86, 86, 95, 95, 119, 119, 164, 164, 190, 190, 206, 206, 251, 251, 269, 269, 288, 288, 303, 303, 332, 332, 356, 356, 398, 398, 415, 415, 432, 432, 442, 442, 676, 676, 879, 879, 886, 886, 920, 920, 941, 941, 944, 944, 1013, 1013, 1621, 1621, 3263, 3263, 3265, 3265], "q = (1/2, 1/2, 0)": [64, 71, 94, 99, 110, 117, 155, 158, 166, 176, 184, 206, 211, 226, 236, 248, 260, 275, 286, 290, 307, 318, 325, 331, 337, 346, 382, 400, 404, 419, 426, 438, 439, 459, 667, 678, 860, 871, 893, 900, 907, 928, 930, 937, 964, 972, 986, 1010, 1622, 1624, 3257, 3263, 3285, 3290], "q = (1/2, 1/2, 1/2)": [67, 69, 87, 116, 118, 124, 148, 152, 163, 168, 180, 204, 212, 215, 249, 257, 267, 269, 280, 289, 304, 316, 326, 334, 343, 344, 380, 404, 408, 409, 431, 432, 448, 453, 669, 670, 865, 882, 884, 903, 909, 923, 936, 954, 965, 968, 982, 1000, 1617, 1629, 3258, 3262, 3281, 3293], "q = (1, 0, 0) ≡ (0, 1, 0)": [83, 99, 105, 124, 142, 142, 146, 153, 180, 180, 185, 189, 200, 225, 234, 236, 271, 282, 283, 290, 304, 308, 311, 331, 333, 349, 379, 398, 413, 419, 428, 434, 437, 449, 664, 669, 852, 874, 889, 895, 906, 931, 933, 965, 970, 972, 982, 990, 1620, 1639, 3263, 3264, 3267, 3276], "q = (1, 0, 1/2) ≡ (0, 1, 1/2)": [103, 103, 118, 118, 130, 130, 153, 153, 163, 163, 199, 199, 205, 205, 258, 258, 270, 270, 276, 276, 305, 305, 324, 324, 338, 338, 397, 397, 412, 412, 430, 430, 444, 444, 667, 667, 876, 876, 893, 893, 913, 913, 935, 935, 969, 969, 996, 996, 1629, 1629, 3265, 3265, 3270, 3270]}, "dispersion_cm-1": {"(ζ, 0, 0)": {"ζ = 0": [0, 0, 0, 52, 108, 108, 115, 127, 172, 176, 185, 190, 218, 229, 236, 252, 258, 264, 275, 282, 321, 322, 328, 331, 352, 362, 400, 400, 409, 415, 418, 442, 444, 452, 667, 697, 865, 880, 888, 889, 915, 923, 938, 939, 949, 960, 1002, 1014, 1617, 1627, 3260, 3266, 3266, 3326], "ζ = 1/2*": [71, 77, 107, 111, 120, 131, 141, 143, 163, 166, 186, 189, 215, 223, 242, 248, 264, 281, 286, 291, 296, 319, 325, 328, 344, 347, 387, 390, 407, 417, 427, 435, 445, 454, 667, 679, 863, 872, 892, 897, 912, 919, 935, 945, 965, 969, 992, 1003, 1623, 1624, 3258, 3261, 3277, 3303], "ζ = 1": [83, 99, 105, 124, 142, 142, 146, 153, 180, 180, 185, 189, 200, 225, 234, 236, 271, 282, 283, 290, 304, 308, 311, 331, 333, 349, 379, 398, 413, 419, 428, 434, 437, 449, 664, 669, 852, 874, 889, 895, 906, 931, 933, 965, 970, 972, 982, 990, 1620, 1639, 3263, 3264, 3267, 3276]}, "(0, ζ, 0)": {"ζ = 0": [0, 0, 0, 52, 106, 108, 115, 127, 171, 179, 184, 190, 218, 229, 251, 253, 258, 264, 269, 276, 304, 322, 327, 340, 352, 362, 400, 401, 409, 415, 418, 442, 443, 449, 667, 672, 844, 880, 889, 912, 915, 923, 938, 940, 949, 968, 982, 1002, 1617, 1629, 3260, 3263, 3266, 3277], "ζ = 1/2*": [50, 61, 94, 103, 110, 132, 133, 156, 159, 169, 178, 193, 216, 220, 248, 253, 265, 274, 276, 279, 299, 319, 321, 329, 347, 352, 385, 404, 413, 414, 433, 437, 439, 443, 666, 671, 849, 882, 885, 902, 910, 932, 933, 950, 958, 970, 985, 993, 1618, 1634, 3262, 3263, 3268, 3276], "ζ = 1": [83, 99, 105, 124, 142, 142, 146, 153, 180, 180, 185, 189, 200, 225, 234, 236, 271, 282, 283, 290, 304, 308, 311, 331, 333, 349, 379, 398, 413, 419, 428, 434, 437, 449, 664, 669, 852, 874, 889, 895, 906, 931, 933, 965, 970, 972, 982, 990, 1620, 1639, 3263, 3264, 3267, 3276]}, "(0, 0, ζ)": {"ζ = 0": [0, 0, 0, 52, 107, 108, 115, 127, 176, 184, 186, 190, 218, 229, 236, 258, 260, 264, 269, 275, 307, 322, 328, 336, 352, 362, 400, 400, 409, 416, 418, 442, 444, 444, 667, 684, 868, 880, 888, 889, 915, 923, 938, 939, 949, 953, 1002, 1014, 1617, 1627, 3260, 3264, 3266, 3266], "ζ = 1/4*": [32, 38, 56, 67, 100, 103, 122, 124, 165, 177, 186, 191, 211, 218, 242, 255, 267, 268, 276, 280, 302, 320, 328, 334, 354, 360, 398, 399, 411, 417, 422, 439, 443, 443, 670, 682, 872, 881, 884, 891, 917, 922, 939, 939, 947, 950, 1006, 1015, 1618, 1625, 3261, 3264, 3265, 3266], "ζ = 1/2": [54, 54, 86, 86, 95, 95, 119, 119, 164, 164, 190, 190, 206, 206, 251, 251, 269, 269, 288, 288, 303, 303, 332, 332, 356, 356, 398, 398, 415, 415, 432, 432, 442, 442, 676, 676, 879, 879, 886, 886, 920, 920, 941, 941, 944, 944, 1013, 1013, 1621, 1621, 3263, 3263, 3265, 3265]}}, "density_of_states": {"bin_width_cm-1": 200, "percent_of_modes": [22, 29, 12, 4, 21, 1, 0, 0, 4, 0, 0, 0, 0, 0, 0, 0, 7]}, "mean_frequency_cm-1": 700, "mean_frequency_by_element_cm-1": {"Ni": 213, "Cr": 450, "O": 449, "H": 1693}, "debye_temperature_of_the_mean_frequency_K": 1342, "widest_gap_cm-1": 1617, "branch_groups": [{"branches": 26, "range_cm-1": [0, 362], "kinetic_energy_percent": {"O": 64, "Ni": 21, "Cr": 12}}, {"branches": 8, "range_cm-1": [378, 459], "kinetic_energy_percent": {"O": 80, "Cr": 13}}, {"branches": 2, "range_cm-1": [664, 701], "kinetic_energy_percent": {"H": 87, "O": 12}}, {"branches": 12, "range_cm-1": [844, 1019], "kinetic_energy_percent": {"O": 52, "H": 32, "Cr": 16}}, {"branches": 2, "range_cm-1": [1616, 1639], "kinetic_energy_percent": {"H": 94}}, {"branches": 4, "range_cm-1": [3256, 3338], "kinetic_energy_percent": {"H": 94}}], "zero_point_energy_meV_per_atom": 130.1, "vibrational_free_energy_meV_per_atom": {"50 K": 130, "100 K": 129, "200 K": 121, "298 K": 108, "600 K": 38, "1000 K": -102}, "vibrational_entropy_J_per_K_mol_atoms": {"50 K": 1.0, "100 K": 3.8, "200 K": 10.2, "298 K": 15.6, "600 K": 28.1, "1000 K": 38.8}, "isochoric_heat_capacity_J_per_K_mol_atoms": {"50 K": 2.3, "100 K": 6.4, "200 K": 12.0, "298 K": 15.2, "600 K": 19.9, "1000 K": 22.1}, "isochoric_specific_heat_at_298_K_J_per_g_K": 0.712, "mean_on_site_force_constant_N_per_m": {"Ni": 197, "Cr": 985, "O": 332, "H": 244}, "rms_displacement_along_one_axis_at_298_K_Å": null, "rms_displacement_along_one_axis_at_0_K_Å": {"Ni": 0.043, "Cr": 0.04, "O": 0.063, "H": 0.131}, "rms_displacement_by_axis_at_298_K_Å": null}, "ground_state": {"method": "r²SCAN+U", "program": "dft", "energy_above_hull_meV_per_atom": 0, "magnetic_order": "antiferromagnetic"}, "notes_on_the_results": {"notes": ["For the interpolation, each force constant, apart from the dipoles' part, which is summed by Ewald's method, is shared among its pair's periodic images, with weights that fall as the seventh power of their distance, and the shares are then adjusted to meet Born and Huang's conditions of rotational invariance and zero stress. That leaves the modes at the superlattice's own wavevectors as they were calculated.", "Calculated apart, the lowest mode is 26 cm⁻¹ at q = (0, 1/4, 0), where the interpolation gives 21.", "The zone's boundary is listed only where a wave doubles the cell. The softest mode there has 49% of its kinetic energy on O, 30% on Cr and 20% on Ni. O moves furthest.", "In the interpolation, a few waves near zero frequency give 19% of the atoms' mass-weighted mean square displacement when warm. So the displacements at 298 K are unsettled and may be far off, and those at 0 K and the sums at 50 to 200 K are less sure than the rest.", "The forces are those of its calculated antiferromagnetic order at 0 K.", "The dispersion's lines are in the reciprocal axes of the conventional cell, and run from Γ up to the wave that doubles the primitive cell. A point with * is interpolated, which is least sure for the lowest branches, and can make a real mode imaginary, or an imaginary one real. At ζ = 0 the longitudinal modes have their shift for that direction. Here the interpolation may well make the lowest modes too soft."]}, "run_times": {"this_property": ["r²SCAN+U single point, 150 runs (spin-polarised): from 12 s (18 atoms, 128 k-points) to 12 min (144 atoms, 20 k-points) on 16 vCPUs, summing to 5.0 h.", "PBEsol+U single point, 2 runs (18 atoms, spin-polarised): 15 s (48 k-points) and 38 s (243 k-points) on 4 vCPUs.", "PBEsol+U relaxation (18 atoms, 48 k-points, spin-polarised, 6 steps): 19 s on 4 vCPUs (AMD EPYC 9R45).", "PBEsol+U single point with band energies (18 atoms, 243 k-points, bands at 151 k-points, spin-polarised): 57 s on 4 vCPUs (Intel Xeon 6975P-C).", "PBEsol+U single point with band energies (18 atoms, 243 k-points, bands at 21 k-points, spin-polarised): 4 s on one H100 GPU.", "PBEsol+U DFPT permittivity and Born charges with their ground state (18 atoms, 100 k-points, further k-points of its own for the field's response, spin-polarised): 50 s on 16 vCPUs (AMD EPYC).", "phonopy, phonon spectrum and thermal properties from given force constants (18 atoms): 8 s on 4 vCPUs (AMD EPYC).", "phonopy, phonon spectrum and thermal properties from given force constants (18 atoms): 59 s on 1 vCPU (Intel Xeon).", "phonopy, phonon density of states from given force constants (18 atoms): 22 s on 1 vCPU (Intel Xeon).", "phonopy, phonon dispersion from given force constants (18 atoms): 1 s on 1 vCPU (Intel Xeon).", "Together these used 80 vCPU-hours and 4 s of an H100."]}}